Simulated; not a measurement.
{"formula": "Sr3Sn2MoO9", "space_group": "C2/m", "property": "Mössbauer parameters", "of": {"nucleus": "119Sn"}, "method": {"name": "r²SCAN", "program": "dft", "known_error": "In our tests its isomer shifts missed 27 measured ones by 0.12 mm/s on average, and its splittings were typically a quarter off, and too large for tin(II)."}, "notes": ["The parameters are for atoms at rest. Velocities are for the γ ray of 23.87 keV. They are calculated without the U, on the structure and in the magnetic order that r²SCAN+U gave. The splitting has the sign of eQVzz, for the excited level's tabulated quadrupole moment Q of −132 mb (Stone, IAEA, INDC(NDS)-0833, 2021).", "The hyperfine field rests on the calculated magnetic order, leaves out its orbital and dipolar parts, and isn't given as a value. At Sb in Pd₂MnSb it was 15% too large (Phys. Rev. C 13, OSTI 7362589).", "The isomer shift is against CaSnO₃ or SnO₂, from the density at the nucleus by a straight line that is fitted to the measured shifts of 27 sites. How well it ranks similar crystals hasn't been tested.", "Spin–orbit coupling is left out, which can move the gradients at and beside Sn. In our tests it moved some heavy elements' by next to nothing, and Bi's in Bi₂Se₃ by over half.", "The gradients are those of the magnetic state, whose order, uneven filling of the orbitals or slight distortion can give a site a gradient or an asymmetry that the structure's symmetry forbids.", "The remaining notes are on the crystal's structure and ground state.", "The gap in r²SCAN+U may be too narrow, but a U on Mo or W can also open a gap in a crystal that is really a metal.", "r²SCAN+U can choose the wrong magnetic order, or give one to a crystal that really has none.", "With a U, an order of the d orbitals can distort a crystal far more than it really does."], "caution": "The crystal's structure or ground state is in some doubt; see the notes after the results.", "values": {"sites": {"Sn": {"isomer_shift_mm_per_s": -0.02, "quadrupole_splitting_mm_per_s": 0.3, "Vzz_1e21_V_per_m2": -3.65, "asymmetry": 0.12, "Vzz_axis": "towards a neighbouring O", "contact_hyperfine_field_T": null}}}, "structure": {"cell": {"a": 9.942, "b": 5.701, "c": 7.032, "beta": 90.5}, "sites": [["Sr", "2a", 0, 0, 0], ["Sr", "4i", 0.3337, 0, 0.6717], ["Sn", "4i", 0.3367, 0, 0.1692], ["Mo", "2c", 0, 0, 0.5], ["O", "2b", 0, 0.5, 0], ["O", "4e", 0.25, 0.25, 0], ["O", "4i", 0.1865, 0, 0.361], ["O", "8j", 0.0637, 0.2464, 0.6798]], "relaxed_in": "r²SCAN+U (U = 2.7 eV on Mo)", "starting_structure": "a calculated one from the Alexandria database"}, "ground_state": {"method": "r²SCAN+U", "program": "dft", "energy_above_hull_meV_per_atom": 42, "magnetic_order": "antiferromagnetic"}, "notes_on_the_results": {"notes": ["At Sn the calculation gives a contact hyperfine field of size 1.0 T.", "By Löwdin's projections, Sn's valence shell holds 0.72 s and 1.52 p electrons, of which the p orbital along the axis of Vzz holds 0.51 electrons, and the two across it 0.50 each on average. These counts move charge from anions to cations, so they compare only between sites with like neighbours, and to about 0.03 electron. In our tests an imbalance of under 0.2 electron followed the gradient poorly. In a few test crystals an s electron was worth about +3.6 mm/s of shift, and a p electron −0.4.", "The remaining notes are on the crystal's structure and ground state.", "The crystal's relaxation began in space group P-3m1 with 15 atoms in the primitive cell, and didn't keep that symmetry.", "The electrons with a U may settle in several states, and this is the lowest that a search found in this cell."]}, "run_times": {"this_property": ["r²SCAN single point, 3 runs (30 atoms, spin-polarised): from 21 s (24 k-points) to 73 s (108 k-points) on 16 vCPUs (AMD EPYC), summing to 2.6 min.", "r²SCAN single point with electric field gradients (30 atoms, 108 k-points, spin-polarised): 49 s on 16 vCPUs (AMD EPYC).", "Together these used 55 vCPU-minutes."]}}